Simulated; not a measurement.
{"property": "hyperfine couplings of a paramagnetic defect, as ESR and ENDOR would see them", "host": "silicon", "formula": "Si", "defect": "an interstitial Fe next to an interstitial H", "symbol": "Fe_i–H_i", "charge": 1, "spin_S": "1", "method": "Every coupling is calculated by DFT, and not measured, in the plane-wave PAW program VASP 6.6.1 (a patched build), with the tensors as in Szász, Hornos, Marsman and Gali (Phys. Rev. B 88, 075202). Each is under its method's name: the screened hybrid HSE06; DD-PBE0, an unscreened hybrid with a share of 1/ε∞ = 0.089 of exact exchange (with ε∞ from HSE06 in our DFT code); the meta-GGA r²SCAN; or the GGA PBEsol. With less exact exchange a trapped carrier tends to spread further. The cell has 216 sites, on r²SCAN's lattice from our DFT code, with the Γ point alone, a cutoff of 400 eV and the PAW files Fe_pv, H and Si_GW. The starting structure and the spin came from an earlier search over sites, shapes and spins, in r²SCAN and HSE06 in our DFT code. HSE06 relaxed it at that spin, aiming at forces under 0.05 eV/Å. Each method was then made self-consistent at that one structure and spin, from HSE06's orbitals. To show the one k-point's error, which is probably smaller in the hybrids, PBEsol was also run on a 2×2×2 Monkhorst–Pack mesh. The contact term includes VASP's perturbative term for the core's polarisation at Fe, which VASP finds with a GGA's potential in every method. It leaves out the frozen core's polarisation at Si. No zero-field splitting is given, since this method can't give one for spins on heavier atoms or on separate anions. The calculation is scalar-relativistic, with no spin–orbit coupling, and so has no g shift and no orbital term. It has no vibrations either. Nuclear spins, moments and abundances are from EasySpin's table, after Stone (IAEA INDC(NDS)-0658 and 0650).", "lab_check": "For transition-metal guests' own nuclei, the method missed its check against 28 measured couplings: HSE06's median error in a coupling's size was 39%, with 8 within 30%. DD-PBE0's was 39%, r²SCAN's 51% and PBEsol's 48%. Even the 16 d³ and d⁵ ions of V to Fe, which have little orbital moment, were all too small in size in HSE06, by 30 to 57%. The 5 d⁷ and d⁸ ions of Co, Ni and Cu, whose orbital term is left out, were all too large, by 15 to 216%. For nuclei other than transition-metal guests' own, the method passed its check against 73 measured couplings of 45 centres: HSE06's median error in a coupling's size was 7%, with 65 within 30%. DD-PBE0's was 7%, r²SCAN's 10% and PBEsol's 19%. HSE06's median error in 16 measured quadrupole couplings' sizes was 8%, and 58 of 71 centres had the point group of their source's model. Signs weren't checked, and many of the measured values were read from abstracts or from others' tables. Another 8 measured centres have no finished calculation.", "known_error": "In tests in HSE06 on a few centres, the largest coupling of the atom with the most spin changed by up to 7% in a cell twice as large (5 centres, in SiC, AlN, Si₃N₄ and HfO₂), by up to 3% with a higher cutoff and finer grids (9 centres), and by under 1% when relaxed further (10). In the first two of those tests, weaker couplings changed by up to 11% and 6%. All of those were at the Γ point. For five more centres in smaller cells of InGaZnO₄, In₂O₃ and ZnO, three of them at a mean-value point, the higher cutoff and finer grids changed none by over 4%. In narrower gaps the spin reaches further, and the errors are larger: for Se⁺ in Si, in PBEsol, 512 sites on a mesh changed the nearest Si's coupling by about 20%, and a weaker one by over a factor of two. Each PAW file was tested on a few small radicals or free ions, against all-electron X2C in PySCF in the same functional, with the coupling's operator by our own code. Each isotope below has VASP's error in a for the worst test with s-like spin, and for the worst with pure p or d spin, whose a comes from polarisation alone, where there was such a test. Those errors are percentages of the all-electron HSE06 value, and a positive one lies on the side away from zero. With p or d spin, much of r²SCAN's and PBEsol's difference from HSE06 in a is this error in the core's treatment, so b and the atoms' spins compare the functionals more fairly. The field gradients weren't tested in that way. Quadrupole couplings of B, Zn, Ga, Ge and In may be somewhat off. Searching 47 defects again, with three times the random moves, found a state that was over 0.1 eV lower at 5 of their 154 stable charges (3%), all in oxides.", "definitions": "Couplings are for H = S·A·I, with the state's whole spin S, and include the sign of the isotope's magnetic moment. The isotropic part a is the contact term. The axial part b is half of the dipolar principal value of largest size, so an axial tensor has a + 2b along its axis and a − b across it. At g = 2, 28.0 MHz splits a line by 1 mT. Vzz is the electric field gradient's principal value of largest size, and η is |Vxx − Vyy|/|Vzz|. In the methods other than HSE06, b and Vzz are from the principal values whose axes lie nearest to HSE06's. An atom's spin is the net spin, in electrons, of all the space that is nearer to it than to any other atom, so a vacancy's is shared among its neighbours. The parts by angular momentum are those within its PAW sphere, which misses much of a diffuse orbital and can take in some of a neighbour's. Places are in Å from the defect's middle. They and the axes are in the Cartesian frame of the primitive cell below. A small v is a vacancy.", "notes": ["Another state, with S = 2, was relaxed too, and in HSE06 lies 0.18 eV above this one.", "Spin lies in the d shell of Fe. Except in high-spin d⁵ and octahedral d³, the missing orbital term can change its couplings by up to a factor of three, or even their sign."], "structure_in_HSE06": {"in_words": "One H lies between the sites, with 2 Si at 1.64 to 1.72 Å. One Fe lies between the sites, with 9 Si at 2.30 to 2.83 Å. Those two atoms are 3.09 Å apart.", "atoms_as_element_x_y_z_spin": ["H 1.34 0.54 -0.55 -0.09", "Fe -1.34 -0.54 0.55 2.39", "Si 1.10 -0.60 0.60 -0.06", "Si -0.30 0.91 -0.90 -0.04", "Si -0.37 -2.05 2.06 -0.04", "Si 1.09 2.25 -2.24 -0.01", "Si -3.01 0.79 1.96 0.02", "Si -3.01 -1.95 -0.78 0.02", "Si -1.64 2.18 0.61 -0.05", "Si -1.64 -0.61 -2.18 -0.05", "Si 2.45 -1.98 -0.77 -0.01", "Si 2.44 0.77 1.98 -0.01", "Si -1.67 -0.59 3.36 -0.01", "Si -1.67 -3.36 0.60 -0.01", "Si -4.37 -0.58 0.58 0.00", "Si 3.79 -0.58 -2.12 0.00", "Si 3.79 2.13 0.59 0.00", "Si 2.44 0.78 -3.51 0.00", "Si 2.44 3.52 -0.77 0.00"]}, "spin_on_all_atoms_by_element": {"HSE06": {"Fe": 2.39, "H": -0.09, "Si": -0.31}, "DD-PBE0": {"Fe": 2.04, "H": -0.04, "Si": 0.0}, "r²SCAN": {"Fe": 2.1, "H": -0.05, "Si": -0.05}, "PBEsol": {"Fe": 1.75, "H": -0.02, "Si": 0.27}, "PBEsol on the mesh": {"Fe": 1.78, "H": -0.03, "Si": 0.24}}, "isotopes": {"¹H": {"I": "1/2", "γ/2π_MHz/T": 42.577, "natural_abundance_percent": 99.9885, "tests_on_radicals": {"with s-like spin": {"all_electron_a_in_HSE06_MHz": 1440, "VASP's_error_percent": {"HSE06": 0, "r²SCAN": 1, "PBEsol": 0}}}}, "⁵⁷Fe": {"I": "1/2", "γ/2π_MHz/T": 1.379, "natural_abundance_percent": 2.119, "tests_on_radicals": {"with pure d spin": {"all_electron_a_in_HSE06_MHz": -40.0, "VASP's_error_percent": {"HSE06": -3, "r²SCAN": 23, "PBEsol": 2}}}}, "²⁹Si": {"I": "1/2", "γ/2π_MHz/T": -8.465, "natural_abundance_percent": 4.6832, "tests_on_radicals": {"with s-like spin": {"all_electron_a_in_HSE06_MHz": -416, "VASP's_error_percent": {"HSE06": 1, "r²SCAN": -5, "PBEsol": 2}}, "with pure p spin": {"all_electron_a_in_HSE06_MHz": -145, "VASP's_error_percent": {"HSE06": 3, "r²SCAN": -15, "PBEsol": 8}}, "VASP's_error_in_b_in_HSE06_percent": -1}}}, "about_the_shells": "No symmetry was imposed on the runs. The approximate point group has those of the crystal's operations that keep the nearby atoms within 0.07 Å (0.2 Å in a flexible network, if its bonds match), and the main spins and their couplings within 15%, in HSE06 or on a mesh if one was run. Spins and tensors are averaged over it, since the supercell and its k-point often have less symmetry than the defect. Where they split like nuclei by more than that, the group found is too low. A shell is the nuclei of one element that lie about as far from the defect's middle and whose principal values match within about 5% of the largest, by symmetry or by chance. Its values are their mean, and its place, neighbours and axis are those of one of them. Only the defect's own atoms, those with the most spin and the most strongly coupled are given, and none that lies nearly as close to the defect's image in the next cell. The values are for one frozen structure, whose spin can be gathered on fewer atoms than ESR finds. A real centre that hops or tunnels between like distortions shows their average, and one on another of the host's sites may differ.", "approximate_point_group": "Cs", "shells": [{"nucleus": "¹H", "count": 1, "role": "the defect's own", "place_Å": "1.34 0.54 -0.55", "from_the_nearest_atom_with_the_most_spin_Å": 3.09, "neighbours": "2 Si at 1.64 to 1.72 Å", "spin_on_each_atom": {"HSE06": -0.085, "DD-PBE0": -0.043, "r²SCAN": -0.049, "PBEsol": -0.025, "PBEsol on the mesh": -0.027}, "spin_in_its_sphere_in_HSE06": {"s": -0.043}, "isotropic_a_MHz": {"HSE06": -84.7, "DD-PBE0": -44.9, "r²SCAN": -56.7, "PBEsol": -27.1, "PBEsol on the mesh": -29.0}, "axial_b_MHz": {"HSE06": 3.07, "DD-PBE0": 2.52, "r²SCAN": 2.65, "PBEsol": 2.06, "PBEsol on the mesh": 2.17}, "principal_values_in_HSE06_MHz": [-88.3, -87.2, -78.5], "axis_of_b_in_HSE06": "0.88 0.34 -0.34"}, {"nucleus": "⁵⁷Fe", "count": 1, "role": "the defect's own and the one with the most spin in HSE06", "place_Å": "-1.34 -0.54 0.55", "neighbours": "9 Si at 2.30 to 2.83 Å", "spin_on_each_atom": {"HSE06": 2.394, "DD-PBE0": 2.042, "r²SCAN": 2.102, "PBEsol": 1.75, "PBEsol on the mesh": 1.783}, "spin_in_its_sphere_in_HSE06": {"s": 0.014, "p": 0.009, "d": 2.352}, "isotropic_a_MHz": {"HSE06": -19.1, "DD-PBE0": -14.8, "r²SCAN": -11.2, "PBEsol": -12.2, "PBEsol on the mesh": -12.1}, "core's_part_of_a_in_HSE06_MHz": -39.0, "axial_b_MHz": {"HSE06": -2.78, "DD-PBE0": -3.45, "r²SCAN": -2.87, "PBEsol": -3.24, "PBEsol on the mesh": -3.56}, "principal_values_in_HSE06_MHz": [-24.7, -17.2, -15.4], "axis_of_b_in_HSE06": "0.73 0.48 -0.48"}, {"nucleus": "²⁹Si", "count": 1, "caution": "Some of these results are doubtful; see the notes after them.", "place_Å": "-0.37 -2.05 2.06", "from_the_nearest_atom_with_the_most_spin_Å": 2.35, "neighbours": "4 Si at 2.34 to 2.53 Å and 1 Fe at 2.35 Å", "spin_on_each_atom": {"HSE06": -0.041, "DD-PBE0": 0.019, "r²SCAN": 0.018, "PBEsol": 0.047, "PBEsol on the mesh": 0.04}, "spin_in_its_sphere_in_HSE06": {"s": -0.008, "p": -0.015, "d": -0.002}, "isotropic_a_MHz": {"HSE06": 35.5, "DD-PBE0": 16.4, "r²SCAN": 13.6, "PBEsol": 8.74, "PBEsol on the mesh": 9.73}, "axial_b_MHz": {"HSE06": 4.28, "DD-PBE0": 2.09, "r²SCAN": 2.3, "PBEsol": -1.67, "PBEsol on the mesh": 2.0}, "principal_values_in_HSE06_MHz": [44.1, 32.1, 30.4], "axis_of_b_in_HSE06": "-0.18 -0.69 0.69", "notes_on_the_results": {"caution": ["Between the one k-point and the mesh, PBEsol differs by over a third in this shell's largest hyperfine coupling, so every method is rough there."]}}, {"nucleus": "²⁹Si", "count": 1, "place_Å": "-0.30 0.91 -0.90", "from_the_nearest_atom_with_the_most_spin_Å": 2.3, "neighbours": "1 H at 1.72 Å, 1 Fe at 2.30 Å and 4 Si at 2.35 to 2.55 Å", "spin_on_each_atom": {"HSE06": -0.04, "DD-PBE0": -0.004, "r²SCAN": -0.004, "PBEsol": 0.018, "PBEsol on the mesh": 0.012}, "spin_in_its_sphere_in_HSE06": {"s": -0.006, "p": 0.005, "d": -0.015}, "isotropic_a_MHz": {"HSE06": 27.1, "DD-PBE0": 20.7, "r²SCAN": 16.0, "PBEsol": 17.3, "PBEsol on the mesh": 17.1}, "axial_b_MHz": {"HSE06": -2.63, "DD-PBE0": -2.42, "r²SCAN": -2.6, "PBEsol": -2.42, "PBEsol on the mesh": -2.3}, "principal_values_in_HSE06_MHz": [32.2, 27.3, 21.8]}, {"nucleus": "²⁹Si", "count": 1, "place_Å": "1.10 -0.60 0.60", "from_the_nearest_atom_with_the_most_spin_Å": 2.44, "neighbours": "1 H at 1.64 Å, 4 Si at 2.36 to 2.55 Å and 1 Fe at 2.44 Å", "spin_on_each_atom": {"HSE06": -0.062, "DD-PBE0": -0.036, "r²SCAN": -0.038, "PBEsol": -0.021, "PBEsol on the mesh": -0.022}, "spin_in_its_sphere_in_HSE06": {"s": -0.006, "p": -0.007, "d": -0.013}, "isotropic_a_MHz": {"HSE06": 24.1, "DD-PBE0": 19.2, "r²SCAN": 19.7, "PBEsol": 15.1, "PBEsol on the mesh": 15.9}, "axial_b_MHz": {"HSE06": -2.7, "DD-PBE0": -2.25, "r²SCAN": -2.73, "PBEsol": -2.19, "PBEsol on the mesh": -1.88}, "principal_values_in_HSE06_MHz": [29.2, 24.3, 18.7]}, {"nucleus": "²⁹Si", "count": 1, "place_Å": "1.09 2.25 -2.24", "from_the_nearest_atom_with_the_most_spin_Å": 4.63, "neighbours": "4 Si at 2.34 to 2.36 Å and 1 H at 2.41 Å", "spin_on_each_atom": {"HSE06": -0.013, "DD-PBE0": -0.007, "r²SCAN": -0.01, "PBEsol": -0.002, "PBEsol on the mesh": -0.003}, "spin_in_its_sphere_in_HSE06": {"s": -0.003, "p": -0.004, "d": -0.001}, "isotropic_a_MHz": {"HSE06": 15.5, "DD-PBE0": 9.1, "r²SCAN": 11.2, "PBEsol": 6.7, "PBEsol on the mesh": 5.71}, "axial_b_MHz": {"HSE06": 0.58, "DD-PBE0": 0.28, "r²SCAN": 0.45, "PBEsol": 0.04, "PBEsol on the mesh": 0.16}, "principal_values_in_HSE06_MHz": [16.7, 15.3, 14.6], "axis_of_b_in_HSE06": "0.75 0.46 -0.46"}, {"nucleus": "²⁹Si", "count": 1, "place_Å": "-4.37 -0.58 0.58", "from_the_nearest_atom_with_the_most_spin_Å": 3.04, "neighbours": "4 Si at 2.36 to 2.37 Å", "spin_on_each_atom": {"HSE06": -0.004, "DD-PBE0": 0.002, "r²SCAN": -0.002, "PBEsol": 0.009, "PBEsol on the mesh": 0.009}, "spin_in_its_sphere_in_HSE06": {"s": 0.002, "p": -0.003, "d": 0.002}, "isotropic_a_MHz": {"HSE06": -10.4, "DD-PBE0": -10.5, "r²SCAN": -9.49, "PBEsol": -9.72, "PBEsol on the mesh": -10.6}, "axial_b_MHz": {"HSE06": -1.07, "DD-PBE0": -1.23, "r²SCAN": -1.17, "PBEsol": -1.51, "PBEsol on the mesh": -1.41}, "principal_values_in_HSE06_MHz": [-12.5, -9.88, -8.7], "axis_of_b_in_HSE06": "1.00 -0.04 0.04"}, {"nucleus": "²⁹Si", "count": 2, "place_Å": "-1.67 -3.36 0.60", "from_the_nearest_atom_with_the_most_spin_Å": 2.83, "neighbours": "4 Si at 2.35 to 2.38 Å and 1 Fe at 2.83 Å", "spin_on_each_atom": {"HSE06": -0.014, "DD-PBE0": -0.005, "r²SCAN": -0.01, "PBEsol": 0.006, "PBEsol on the mesh": 0.006}, "spin_in_its_sphere_in_HSE06": {"s": 0.002, "p": -0.005, "d": 0.002}, "isotropic_a_MHz": {"HSE06": -8.57, "DD-PBE0": -8.13, "r²SCAN": -7.19, "PBEsol": -7.63, "PBEsol on the mesh": -9.04}, "axial_b_MHz": {"HSE06": -0.73, "DD-PBE0": -0.87, "r²SCAN": -0.86, "PBEsol": -1.2, "PBEsol on the mesh": -1.06}, "principal_values_in_HSE06_MHz": [-10.0, -8.39, -7.28], "axis_of_b_in_HSE06": "-0.18 0.98 0.05"}], "agreement_between_methods": {"about": "Each is against HSE06. The overlap is 1 − Σ|s − s′|/Σ(|s| + |s′|) over all atoms, and is 1 where their spins are the same. The counts and the mean are over the shells above that have a principal value of 5 MHz or more in HSE06, and the mean is of the changes' sizes, in the principal value whose axis lies nearest to that of HSE06's largest.", "DD-PBE0": {"overlap_of_the_atoms'_spins": 0.87, "shells_with_the_same_sign_of_a": "8 of 8", "same_strongest_shell": true, "mean_change_in_the_largest_principal_value_percent": 25}, "r²SCAN": {"overlap_of_the_atoms'_spins": 0.89, "shells_with_the_same_sign_of_a": "8 of 8", "same_strongest_shell": true, "mean_change_in_the_largest_principal_value_percent": 27}, "PBEsol": {"overlap_of_the_atoms'_spins": 0.75, "shells_with_the_same_sign_of_a": "8 of 8", "same_strongest_shell": true, "mean_change_in_the_largest_principal_value_percent": 39}}, "host_crystal": {"space_group": "Fd-3m", "primitive_cell_Å": ["0.0000 2.7221 -2.7221", "-2.7221 -2.7221 0.0000", "0.0000 2.7221 2.7221"], "supercell_matrix": [[-3, -6, -3], [-3, 0, 3], [-3, 0, -3]], "nearest_image_Å": 16.3}, "run_times": ["a rough start in PBEsol or PBEsol+U, an HSE06 relaxation, and the couplings in HSE06 and then in the three other methods, and in PBEsol on a mesh, in VASP (218 atoms): 7,330 s on 32 vCPUs (AMD EPYC).", "a rough start in PBEsol or PBEsol+U and an HSE06 relaxation of the other state, in VASP (218 atoms): 9,274 s on 32 vCPUs (AMD EPYC)."]}